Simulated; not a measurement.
{"formula": "Cs2US4", "space_group": "I4/mmm", "property": "spin–orbit splittings at the band edges", "method": {"name": "r²SCAN with spin–orbit coupling", "program": "dft", "known_error": "In our tests on 11 semiconductors with no atom heavier than tellurium, r²SCAN's split-off energies were typically 5% under the measured ones (in Carrier and Wei, arXiv:cond-mat/0403409), while its gaps are usually too narrow, and its spin splittings have had only one test against measurement (Sakano et al., arXiv:1205.3005)."}, "notes": ["The bands, and so the gap, were made self-consistent with spin–orbit coupling, with no atom moved.", "The crystal has an inversion, which with time reversal keeps every level twofold, so no band's spins are split.", "Coordinates of k are in the reciprocal axes of the conventional cell.", "The remaining notes are on the crystal's structure and ground state.", "The ground state's two gaps alone don't show whether spin–orbit coupling has inverted the bands.", "With spin–orbit coupling a gap in r²SCAN+rVV10 is usually too narrow, unless the bands are inverted, so it needn't be nearer the real one than the gap without."], "caution": "Some of these results are doubtful; see the notes after them.", "values": {"r²SCAN_gap_without_the_coupling_eV": 0.74, "r²SCAN_gap_with_the_coupling_eV": 0.38, "valence_top_at": "zone-boundary point k = (0.5, 0.5, 0)", "conduction_bottom_at": "zone-boundary point k = (0.5, 0.5, 0)", "valence_spin_splitting_meV": 0, "valence_spin_splitting_coefficient_α_eV_Å": 0, "conduction_spin_splitting_meV": 0, "conduction_spin_splitting_coefficient_α_eV_Å": 0}, "structure": {"cell": {"a": 5.192, "c": 17.136}, "sites": [["Cs", "4e", 0, 0, 0.3507], ["U", "2a", 0, 0, 0], ["S", "4c", 0, 0.5, 0], ["S", "4e", 0, 0, 0.1428]], "relaxed_in": "r²SCAN+rVV10", "starting_structure": "a calculated one from the Alexandria database"}, "ground_state": {"method": "r²SCAN+rVV10", "program": "dft", "energy_above_hull_meV_per_atom": 0, "magnetic_order": "none"}, "notes_on_the_results": {"notes": ["In so narrow a gap the coupling may have inverted the bands, which this calculation doesn't check.", "Without the coupling, the valence edge at the zone-boundary point k = (0.5, 0.5, 0) has three levels within 160 meV. With it, the second pair of levels there lies 96 meV lower than the first, and the third 165 meV lower. The closest fit to one threefold level has a split-off energy of 24 meV. That doesn't count as a value, since the fit misses one of the levels by 8.0 meV.", "Without the coupling, the conduction edge isn't a threefold level that lies clear of the other bands, so it gets no split-off energy.", "The remaining notes are on the crystal's structure and ground state.", "At its size, the gap in r²SCAN+rVV10 is typically 20 to 40% too narrow, by our tests, and can be under half the real one."]}, "run_times": {"this_property": ["r²SCAN single point, 2 runs (7 atoms): 5 s (36 k-points) and 7 s (147 k-points) on 4 vCPUs (Intel Xeon).", "r²SCAN single point with band energies, 2 runs (7 atoms, 100 k-points): 5 s (bands at 4 k-points) and 9 s (bands at 61 k-points) on 4 vCPUs (Intel Xeon).", "r²SCAN+SOC single point with band energies (7 atoms, 64 k-points, with a search for the band edges over many further k-points): 11 s on 16 vCPUs (Intel Xeon).", "Together these used 4.7 vCPU-minutes."]}}